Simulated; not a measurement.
{"formula": "Ca2P2O7·2H2O", "space_group": "P-1", "property": "lattice thermal conductivity", "of": {"temperature_K": 600}, "method": {"name": "the phonons' Boltzmann equation with three-phonon, four-phonon and isotope scattering, and wave-like tunnelling between branches, on forces from r²SCAN", "program": "The DFT code, phono3py 4.13 and FourPhonon 1.3, with our own scripts for the force constants", "known_error": "In our tests near 300 K, some in PBEsol, crystals that were too anharmonic for this method or had imaginary modes came out at 0.3 to 4 times the measured value."}, "notes": ["An element's sites are numbered in the order in which the structure lists them.", "Wavevectors q are in the reciprocal axes of the conventional cell.", "The remaining notes are on the crystal's structure and ground state.", "The gap in r²SCAN is typically 20 to 30% too narrow, by our tests."], "caution": "Some of these results are doubtful; see the notes after them.", "structure": {"cell": {"a": 6.679, "b": 7.322, "c": 8.213, "alpha": 85.09, "beta": 77.26, "gamma": 72.56}, "sites": [["Ca", "2i", 0.1905, 0.2523, 0.0057], ["Ca", "2i", 0.2384, 0.6404, 0.2565], ["H", "2i", 0.1646, 0.2729, 0.5224], ["H", "2i", 0.1919, 0.0893, 0.6356], ["H", "2i", 0.1735, 0.0533, 0.3544], ["H", "2i", 0.3995, 0.9863, 0.2432], ["P", "2i", 0.2406, 0.5078, 0.6864], ["P", "2i", 0.3334, 0.7879, 0.8534], ["O", "2i", 0.0222, 0.5118, 0.7992], ["O", "2i", 0.101, 0.1673, 0.5615], ["O", "2i", 0.1588, 0.7605, -0.0008], ["O", "2i", 0.2483, 0.9996, 0.2444], ["O", "2i", 0.248, 0.4783, 0.5061], ["O", "2i", 0.2762, 0.7165, 0.6919], ["O", "2i", 0.3221, 0.9975, 0.8152], ["O", "2i", 0.4108, 0.3627, 0.7637], ["O", "2i", 0.4427, 0.3306, 0.1296]], "relaxed_in": "r²SCAN", "starting_structure": "a measured one from the Crystallography Open Database"}, "values": {"conductivity_W_per_m_K": null}, "ground_state": {"method": "r²SCAN", "program": "dft", "energy_above_hull_meV_per_atom": 6, "magnetic_order": "none"}, "notes_on_the_results": {"notes": ["The conductivity isn't settled, since the calculation gives its phonons a mean width of 12.9% of their frequencies, which is too wide for the method, whose limit is 8%. That width may be the method's error, since the crystal has stiff bonds, with phonons up to 3490 cm⁻¹, and where such bonds swing, as in a molecular ion, this method can overstate four-phonon scattering. Without four-phonon scattering, whose calculated rates are unsure once they are so high, the mean width would be 4.3%. The fitted force constants give no imaginary phonon.", "The solution itself came to 1.64 W/(m K), as a mean over directions. That and the figures below may be far off, and count as no values. In our tests, crystals that were too anharmonic mostly came out at 0.4 to 0.9 times their measured conductivities, but CuI at 4 times. The force constants were fitted to the forces in 142 randomly displaced supercells, with Born charges found by perturbation theory with r²SCAN.", "By direction, the solution came to 1.90 W/(m K) along a, 1.51 along b and 1.64 along c, and its principal values are 1.42, 1.56 and 1.93. The lowest lies 17° from the normal to a and c.", "The heat capacity is 2.93 MJ/(m³ K). In displacements as large as classical thermal motion's, the cubic forces are 22% of the harmonic ones. The strongest bonds set that figure, which says little of a loosely held atom. Over all the modes, most of which carry little heat, the phonons' widths are on average 12.9% of their frequencies, and would be 4.3% without four-phonon scattering. Four-phonon collisions make 20% of the scattering of those that carry the heat.", "Half of the heat is carried by phonons below 58 cm⁻¹, and nine tenths below 193, in a spectrum that reaches 3490 and whose widest gap runs from 1687 to 3289. Half is carried by free paths of over 7.3 nm, in modes that hold 0.52% of the heat capacity. Half is carried by phonons that are faster than 3.1 km/s, and half by those that live longer than 2.1 ps. These medians follow whichever modes still carry the heat, so more scattering can raise them.", "By frequency, in steps of 50 cm⁻¹ from zero, the shares of the heat are 37, 43, 7, 4, 2, 2 and 1%, with 5% above 350. By branch, counted from the lowest at each wavevector, the first 6 carry 28, 29, 21, 3, 2 and 1%, and the other 96 together 17%.", "These are the 8 modes with the largest shares of the heat on this mesh of 175 wavevectors, each with its number of equivalent wavevectors, its frequency, speed and lifetime, and their joint share: branch 3 at q = (1/7, 0, 0), ×2, 51 cm⁻¹, 6.4 km/s, 4.1 ps, 4.6%; branch 1 at q = (0, 0, 1/5), ×2, 24 cm⁻¹, 2.9 km/s, 13 ps, 3.6%; branch 2 at q = (0, 0, 1/5), ×2, 28 cm⁻¹, 3.7 km/s, 8.0 ps, 3.5%; branch 1 at q = (1/7, 0, 0), ×2, 22 cm⁻¹, 2.9 km/s, 11 ps, 2.5%; branch 1 at q = (1/7, 0, 1/5), ×2, 32 cm⁻¹, 3.3 km/s, 7.2 ps, 2.4%; branch 3 at q = (0, 0, 1/5), ×2, 44 cm⁻¹, 5.2 km/s, 2.6 ps, 2.3%; branch 1 at q = (0, 1/5, 0), ×2, 32 cm⁻¹, 3.7 km/s, 4.5 ps, 2.2%; branch 1 at q = (1/7, 1/5, 0), ×2, 34 cm⁻¹, 3.5 km/s, 5.0 ps, 2.1%. The modes nearest Γ also stand for the longer waves that the mesh misses, so their shares, and those of the lowest frequencies, depend on the mesh. The four-phonon rates are sampled at random, so the lifetime and share of a mode that is scattered mostly that way can be far off.", "It would be 14% higher without four-phonon scattering, the same with one isotope of each element, and the same by relaxation times. Tunnelling between modes gives 57% of it, or 0.94 W/(m K), which is left out of the shares of the heat above. Our own correction for the longest sound waves, which phono3py's mesh samples poorly, gives 8% of the conductivity. In grains of 100 nm, whose walls scatter every phonon, it is 1.56 W/(m K), or 95% as much. That includes 0.94 W/(m K) of tunnelling, which was calculated again with the walls' scattering added to the modes' widths. Of the heat in those grains, tunnelling aside, half is carried below 60 cm⁻¹ and nine tenths below 212, and the lowest three branches carry 75%. With tunnelling, the conductivity within such a grain is 1.80 W/(m K) along a, 1.46 along b and 1.56 along c. Tunnelling isn't calculated again for the mean values without four-phonon scattering and with one isotope of each element, but is held at 0.94 W/(m K).", "By the fitted force constants, the lowest optical mode at Γ is 89 cm⁻¹, with 52% of its kinetic energy on O, 25% on Ca (20% on Ca2) and 22% on P (12% on P1 and 10% on P2); and the lowest mode of the waves that double the cell, at q = (0, 0, 1/2), is 48 cm⁻¹, moving the atoms mostly along a, with 47% of its kinetic energy on O, 31% on Ca (18% on Ca1 and 13% on Ca2) and 21% on P (12% on P2). A mode can be low because its atoms are heavy, so these shares needn't show which atom is held most loosely.", "At 600 K its phonons are strongly damped. Heat then also shifts their frequencies, which is left out, and can change the value by a third or more. The widths and the four-phonon share may be too high, and the conductivity too low, since the crystal has stiff bonds, with phonons up to 3490 cm⁻¹, and where such bonds swing, as in a molecular ion, this method can overstate four-phonon scattering. Hydrogen's zero-point motion is large, and its effect on the force constants is left out. In our test, r²SCAN gave LiH 1.5 times its measured conductivity, and NaH 3 times a pressed pellet's.", "A separate calculation of its harmonic spectrum, by frozen waves, found no imaginary mode at its own wavevectors."]}, "run_times": {"this_property": ["Drawing of randomly displaced supercells: 7 s on 4 vCPUs (AMD EPYC).", "r²SCAN single point, 144 runs: from 5 s (102 atoms, 4 k-points) to 53 s (170 atoms, 4 k-points) on 16 vCPUs, summing to 38 min.", "r²SCAN single point, 2 runs (102 atoms, 2 k-points): 27 s each on 4 vCPUs (Intel Xeon).", "r²SCAN DFPT permittivity and Born charges with their ground state (34 atoms, 32 k-points, further k-points of its own for the field's response): 22 s on 16 vCPUs (Intel Xeon).", "phono3py and FourPhonon, phonon Boltzmann transport with three-phonon scattering and randomly sampled four-phonon processes, after a fit of force constants to given forces (34 atoms, 175 three-phonon q-points): 33 min on 32 vCPUs (Intel Xeon).", "Together these used 28 vCPU-hours."]}}